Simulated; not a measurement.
{"formula": "Sr7Sn(BO3)6", "space_group": "R-3", "property": "electric field gradients and quadrupole couplings", "method": {"name": "r²SCAN", "program": "dft", "known_error": "In our tests on 74 crystals, 83 quadrupole couplings of various elements lay typically 10% from the measured ones, and within 25% four times in five, though small ones can be far off."}, "notes": ["The gradients are for atoms at rest. Vzz is the tensor's principal value of largest size. A coupling is the size of eQVzz/h, for the isotope's tabulated quadrupole moment Q (Stone, IAEA, INDC(NDS)-0833, 2021). A site's number counts its element's sites in the structure's order.", "Spin–orbit coupling is left out, which can move the gradients at and beside Sn. In our tests it moved some heavy elements' by next to nothing, and Bi's in Bi₂Se₃ by over half.", "The remaining notes are on the crystal's structure and ground state.", "The gap in r²SCAN is typically 20 to 30% too narrow, by our tests."], "caution": "Some of these results are doubtful; see the notes after them.", "values": {"sites": {"Sr1": {"Vzz_1e21_V_per_m2": -4.19, "asymmetry": 0.0, "isotope": "87Sr", "quadrupole_coupling_size_MHz": 30.9, "highest_NQR_line_MHz": 5.15}, "Sr2": {"Vzz_1e21_V_per_m2": 7.37, "asymmetry": 0.82, "isotope": "87Sr", "quadrupole_coupling_size_MHz": 54.4, "highest_NQR_line_MHz": 8.55}, "Sn": {"Vzz_1e21_V_per_m2": 3.62, "asymmetry": 0.0}, "B": {"Vzz_1e21_V_per_m2": 2.64, "asymmetry": 0.36, "Vzz_axis": "at 89° to its shortest bond (to O)", "isotope": "11B", "quadrupole_coupling_size_MHz": 2.59, "highest_NQR_line_MHz": 1.32}, "O1": {"Vzz_1e21_V_per_m2": -5.73, "asymmetry": 0.47, "isotope": "17O", "quadrupole_coupling_size_MHz": 3.55, "highest_NQR_line_MHz": 1.02}, "O2": {"Vzz_1e21_V_per_m2": 7.54, "asymmetry": 0.68, "isotope": "17O", "quadrupole_coupling_size_MHz": 4.67, "highest_NQR_line_MHz": 1.3}, "O3": {"Vzz_1e21_V_per_m2": -6.07, "asymmetry": 0.62, "isotope": "17O", "quadrupole_coupling_size_MHz": 3.76, "highest_NQR_line_MHz": 1.06}}}, "structure": {"cell": {"a": 12.475, "c": 9.244}, "sites": [["Sr", "3a", 0, 0, 0], ["Sr", "18f", 0.0348, 0.4642, 0.3067], ["Sn", "3b", 0, 0, 0.5], ["B", "18f", 0.0561, 0.1953, 0.2453], ["O", "18f", 0.0048, 0.261, 0.1909], ["O", "18f", 0.0294, 0.1559, 0.3903], ["O", "18f", 0.0362, 0.8644, 0.1685]], "relaxed_in": "r²SCAN", "starting_structure": "a calculated one from the Materials Cloud three-dimensional crystals database, as copied in the data set Massive Atomic Diversity"}, "ground_state": {"method": "r²SCAN", "program": "dft", "energy_above_hull_meV_per_atom": 0, "magnetic_order": "none"}, "notes_on_the_results": {"notes": ["By Löwdin's projections, B's p orbital along the axis of Vzz holds 0.55 electrons, and the two across it 0.65 each on average. These counts move charge from anions to cations, so they compare only between sites with like neighbours, and to about 0.03 electron. So small an imbalance says little about the gradient.", "Where the asymmetry is near 1, Vzz's sign and axis say little."]}, "run_times": {"this_property": ["r²SCAN single point with electric field gradients (32 atoms, 100 k-points): 6 s on 16 vCPUs (AMD EPYC).", "r²SCAN single point (32 atoms, 100 k-points): 11 s on 16 vCPUs (AMD EPYC).", "Together these used 4.5 vCPU-minutes."]}}